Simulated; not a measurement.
{"formula": "BiCrAsO6", "space_group": "C2", "property": "band gap and magnetic moments under pressure", "method": {"name": "r²SCAN+U (U = 1 eV on Cr), from cells of slightly less and more volume with the shape and atoms relaxed, at 0 K", "program": "dft", "known_error": "In our tests of r²SCAN on nine mostly stiff crystals without moments, the gap's dE/d ln V was on average 1.0 eV from the measured one and its dE/dP 7 meV per GPa, though a soft crystal's error per GPa can be many times that, and those tests say nothing of a magnet's slopes."}, "notes": ["The slopes leave out spin–orbit coupling, which can change them.", "The remaining notes are on the crystal's structure and ground state.", "r²SCAN+U can choose the wrong magnetic order, or give one to a crystal that really has none."], "structure": {"cell": {"a": 5.029, "b": 8.532, "c": 4.974, "beta": 91.23}, "sites": [["Bi", "2a", 0, 0, 0], ["Cr", "2b", 0, 0.6654, 0.5], ["As", "2b", 0, 0.3236, 0.5], ["O", "4c", 0.1253, 0.4847, 0.705], ["O", "4c", 0.1793, 0.1814, 0.7114], ["O", "4c", 0.2002, 0.7993, 0.7089]], "relaxed_in": "r²SCAN+U (U = 1 eV on Cr)", "starting_structure": "a calculated one from the Alexandria database"}, "values": {"gap_slope_with_pressure_meV_per_GPa": -29.6, "gap_slope_with_log_volume_eV": 4.48, "least_direct_gap_slope_with_log_volume_eV": 4.44, "log_moment_slope_with_log_volume": 0.25, "hydrostatic_bulk_modulus_GPa": 151}, "ground_state": {"method": "r²SCAN+U", "program": "dft", "energy_above_hull_meV_per_atom": 42, "band_gap_eV": 0.79, "band_gap_with_spin_orbit_eV": 0.72, "magnetic_order": "antiferromagnetic"}, "notes_on_the_results": {"notes": ["With 2% less and more volume (steps of 0.02 in ln V), and the shape and atoms relaxed, in the same magnetic order, the pressure changes by +3.17 and −2.88 GPa, which is a bulk modulus of 151 GPa. Each 1% of volume changes a by 0.22%, b by 0.23% and c by 0.55%, and the angles too.", "The r²SCAN+U gap changes by −91 meV when squeezed and by +89 meV when stretched, so dE/d ln V is 4.48 eV and dE/dP is −29.6 meV per GPa.", "The least direct gap changes by −89 meV when squeezed and by +88 meV when stretched, so its dE/d ln V is 4.44 eV and its dE/dP is −29.3 meV per GPa.", "The integral of the spin density's size, which is 0.27 μB per atom, changes by −0.47% when squeezed and by +0.54% when stretched, so d ln m/d ln V is 0.25.", "The remaining notes are on the crystal's structure and ground state.", "In our tests on oxides of tetravalent or pentavalent Cr, so narrow a gap in r²SCAN with a U was typically a quarter of HSE06's. So it may be several times too narrow, though the only one that we could set against measurement was too wide."]}, "run_times": {"this_property": ["r²SCAN+U relaxation in a fixed cell, 11 runs (18 atoms, 192 k-points, spin-polarised): from 68 s (4 steps) to 2.9 min (7 steps) on 16 vCPUs (AMD EPYC), summing to 21 min.", "r²SCAN+U single point with band energies, 3 runs (18 atoms, 192 k-points, bands at 96 k-points, spin-polarised): 44 to 73 s each on 16 vCPUs (AMD EPYC), summing to 2.8 min.", "Together these used 6.2 vCPU-hours."]}}